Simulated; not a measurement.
{"formula": "Cs4AgAu3", "space_group": "Pmm2", "property": "Mössbauer parameters", "of": {"nucleus": "197Au"}, "method": {"name": "r²SCAN", "program": "dft", "known_error": "Those of linear gold(I) were 11 to 38% too small, and those of square-planar gold(III) up to 1.9 mm/s off, most of all where the measured one is near zero."}, "notes": ["Spin–orbit coupling is left out, which can move the gradients at and beside Au. In our tests it moved some heavy elements' by next to nothing, and Bi's in Bi₂Se₃ by over half.", "Where the asymmetry is near 1, the signs and Vzz's axis say little.", "The line was fitted to shifts from −1.47 to +2.45 mm/s, so one outside that range may be further off."], "caution": "The crystal's structure or ground state is in some doubt; see the notes after the results.", "values": {"sites": {"Au1": {"isomer_shift_mm_per_s": null, "quadrupole_splitting_mm_per_s": 2.06, "Vzz_1e21_V_per_m2": 17.9, "asymmetry": 0.73, "Vzz_axis": "along b"}, "Au2": {"isomer_shift_mm_per_s": null, "quadrupole_splitting_mm_per_s": 2.55, "Vzz_1e21_V_per_m2": 21.3, "asymmetry": 0.92, "Vzz_axis": "along b"}, "Au3": {"isomer_shift_mm_per_s": null, "quadrupole_splitting_mm_per_s": 2.06, "Vzz_1e21_V_per_m2": 18.0, "asymmetry": 0.69, "Vzz_axis": "along b"}}}, "structure": {"cell": {"a": 5.016, "b": 5.118, "c": 12.789}, "sites": [["Cs", "1a", 0, 0, 0], ["Cs", "1b", 0, 0.5, 0.4869], ["Cs", "1c", 0.5, 0, 0.2764], ["Cs", "1d", 0.5, 0.5, 0.7791], ["Ag", "1a", 0, 0, 0.6842], ["Au", "1b", 0, 0.5, 0.1968], ["Au", "1c", 0.5, 0, 0.5785], ["Au", "1d", 0.5, 0.5, 0.0776]], "relaxed_in": "r²SCAN", "starting_structure": "a calculated one from the Alexandria database"}, "ground_state": {"method": "r²SCAN", "program": "dft", "energy_above_hull_meV_per_atom": 18, "magnetic_order": "none"}, "notes_on_the_results": {"notes": ["The parameters are for atoms at rest. Velocities are for the γ ray of 77.3 keV. The splitting has the sign of eQVzz, for the ground level's tabulated quadrupole moment Q of +547 mb (Stone, IAEA, INDC(NDS)-0833, 2021). A site's number counts its element's sites in the structure's order.", "At Au1 the isomer shift comes out as +6.87 mm/s.", "At Au2 the isomer shift comes out as +6.79 mm/s.", "At Au3 the isomer shift comes out as +6.85 mm/s.", "By Löwdin's projections in the DFT code, Au1's d orbitals hold 9.79 electrons, and dxy + dx²−y² − (dxz + dyz)/2 − dz² is 0.00, with z along the axis of Vzz; Au2's d orbitals hold 9.81 electrons, and dxy + dx²−y² − (dxz + dyz)/2 − dz² is 0.00, with z along the axis of Vzz; Au3's d orbitals hold 9.80 electrons, and dxy + dx²−y² − (dxz + dyz)/2 − dz² is 0.00, with z along the axis of Vzz. These counts move charge from anions to cations, so they compare only between sites with like neighbours, and to about 0.03 electron. A positive imbalance makes Vzz more positive, but uneven p orbitals, which aren't counted, often outweigh it.", "The isomer shift is against a source in Pt, from the density at the nucleus by a straight line that is fitted to the measured shifts of 12 sites. It misses those by nearly a fifth of their range, so the shift isn't given as a value.", "The remaining notes are on the crystal's structure and ground state.", "The ground state's bands, in r²SCAN, touch or overlap only slightly, and that functional can close a real gap."]}, "run_times": {"this_property": ["r²SCAN single point with electric field gradients (8 atoms, 1,300 k-points): 2.1 min on 4 vCPUs (Intel Xeon).", "r²SCAN single point with electric field gradients on a coarser k-mesh as a check (8 atoms, 560 k-points): 2.2 min on 4 vCPUs (Intel Xeon).", "r²SCAN single point (8 atoms, 288 k-points): 1.7 min on 4 vCPUs (Intel Xeon).", "Together these used 24 vCPU-minutes."]}}